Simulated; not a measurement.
{"what": "The least recoil energy that knocks Si off a surface, as in sputtering and in the ion step of plasma atomic layer etching", "surface": "amorphous SiO₂ with 1.4 free OH per nm²", "kick": "It's given to the Si atom, along the outward normal.", "series": "Other records change the material, its ending, the modifier, its coverage, the kicked atoms or the angle.", "method": "Born–Oppenheimer molecular dynamics in plane-wave PAW DFT, with r²SCAN in VASP, a cutoff of 400 eV and no dipole correction. It has Γ alone, Gaussian smearing of 0.08 eV, whose free energy it follows, and the PAW files H, O and Si.", "search": "The kicked atoms are given one common velocity, and the rest start still, at 0 K. Velocity Verlet moves them on VASP's forces, with no thermostat and a time step that keeps each move under about 0.1 Å. As bonds stretch, the electrons are solved again from spin-polarised starts, and a lower state is taken. A trial near the threshold then goes back to about where that state became the lower. The energy that it still gains is added to the outward motion of the kicked atoms and their ligands. A trial ends once the leading atom has turned back, or has come clear, with whatever it carries, by 2.5 Å more than the covalent radii's sum and at least 4 Å, or by 0.8 Å less once it's over the whole slab and pulled by under 0.2 eV/Å. One that does neither in 1.6 ps or 700 steps, or that nears the slab's next image, counts as not leaving. One that is clear counts as leaving if it has energy to spare. That is its kinetic energy along the normal, less the binding that remains and the numerical drift of the total energy, of which a hot molecule, or one with atoms that weren't kicked, is charged only its rise's share. The binding comes from the slab and the fragment calculated apart, each neutral and as it stands. Kicks are tried until one that takes it off and one that doesn't lie within 6%. That assumes that a stronger kick never does less, which can fail where the atom runs into others or can take them with it. Where that seemed likely, a weaker kick was tried too.", "limits": "This is one site and one direction, and counts only the first flight. What leaves is taken to be neutral, and the electrons stay in their lowest state that was found. Their total spin is free to change, which a real flight may be too quick for, and would then cost more. There are no vibrations, which would spread the threshold, and no spin–orbit coupling, which would lower it for a heavy open-shell atom. It isn't the ion energy at which sputtering begins, since an ion passes on only part of its energy, and that has to be turned outwards.", "check_against_measurements": "Three thresholds in r²SCAN were checked against electron-beam damage. A threshold's largest part is the energy to free an atom, which was checked by 24 elements' cohesive energies, without zero-point or spin–orbit terms. In r²SCAN those are a mean of 0.36 eV (6%) off, and the differences between elements 0.51 eV (25%), of which 94% have the right sign. The three thresholds meet the marks that were set beforehand, and those differences miss theirs, of 20%. Neither check has a surface of this sort, so it's unchecked.", "slab": "H₈O₅₈Si₂₉, over 145 Å². The slab was cut from a glass that the learned potential PET-MAD-S 1.6 quenched from the melt, and that r²SCAN+rVV10 relaxed to zero stress. Its lower part is held, and the cut bonds there are capped with H or OH. That potential chose which silanols to condense, and annealed the top, and r²SCAN+rVV10 then chose among several forms. This is one patch of 1.5 nm² of one glass, whose sites differ from each other and from other patches'. It has strained small rings, and hollows about 5 Å deep. Its two silanols are a vicinal pair, with no hydrogen bond. One top Si is strongly flattened, and may be unusually reactive. A search found a rearranged form of the unmodified surface that r²SCAN+rVV10 puts 2.41 eV a cell lower, which wasn't used. Its lattice is r²SCAN+rVV10's, from our DFT code. Its free atoms were relaxed in r²SCAN in VASP, to a largest force of 0.04 eV/Å.", "threshold_in_r²SCAN": {"eV": 22.8, "between_eV": [22.21, 23.43], "found": "as the middle of those two kicks, to within 2.7%", "the_Si_leaves_just_above_it_as": "Si", "ratio_to_the_frozen_removal_energy": 1.17}, "the_kicked_atoms": {"about": "In r²SCAN, before the kick. Bonds are judged by distance, up to 1.25 times the covalent radii's sum, but none is counted between a compound's cations, and only one for an H on a non-metal. Bader's charges scatter by about 0.1 e between like atoms.", "kicked_mass_Da": 28.1, "depth_of_the_Si_under_the_highest_atom_Å": 1.27, "bonds_to_the_rest_Å": {"Si–O": [1.63, 1.64, 1.65, 1.69]}, "Bader_charges_e": {"the_kicked_Si": 3.21, "mean_of_the_atoms_that_hold_it": {"O": -1.6}}, "the_slab's_gap_on_these_k_points_eV": 5.82}, "frozen_removal_energy": {"about": "The energy to take the kicked atoms far away with every atom frozen, theirs and the slab's, as single points on the r²SCAN structure. The slab and the free atoms are each neutral, and each the lowest that a few starting spins led to. The other methods start from r²SCAN's electronic states, and only rVV10 has long-range dispersion. Nothing relaxes, so it's more than a desorption energy.", "eV": {"r²SCAN": 19.47, "r²SCAN+rVV10": 19.6, "PBEsol": 19.78, "RPBE": 17.97, "HSE06": 19.54}, "the_methods": "agree that it costs energy", "spread_eV": 1.81, "spread_%_of_r²SCAN's": 9.3, "moments_in_r²SCAN_μB": {"free Si": 2, "the slab that is left": 4.0}}, "trials_in_r²SCAN": [{"kick_eV": 22.21, "outcome": "the Si turned back", "after_fs": 96, "steps_calculated": 87, "highest_rise_Å": 3.92, "gained_by_changes_of_spin_state_eV": 0.04, "drift_of_the_total_energy_%_of_the_kick": 0.5}, {"kick_eV": 23.43, "outcome": "Si leaves", "after_fs": 99, "steps_calculated": 88, "highest_rise_Å": 5.29, "kinetic_energy_along_the_normal_eV": 1.03, "binding_that_remains_eV": 0.49, "spare_eV": 0.49, "gained_by_changes_of_spin_state_eV": 0.05, "drift_of_the_total_energy_%_of_the_kick": 0.2}, {"kick_eV": 27.56, "outcome": "Si leaves", "after_fs": 59, "steps_calculated": 64, "highest_rise_Å": 5.16, "kinetic_energy_along_the_normal_eV": 6.24, "binding_that_remains_eV": 0.51, "spare_eV": 5.65, "gained_by_changes_of_spin_state_eV": 0.05, "drift_of_the_total_energy_%_of_the_kick": 0.3}], "the_slowest_flight_that_left": {"about": "In r²SCAN, after the kick of 23.43 eV. The rise, the kinetic energy and the pull are along the normal, for the centre of mass of the kicked atoms with any ligands that hung on them, less any that have broken away. Their moment is that within the PAW spheres, which hold only part of it.", "columns": ["fs", "rise_Å", "kinetic_energy_eV", "the_cell's_potential_energy_eV", "pull_back_eV_per_Å", "moment_μB"], "rows": [[4.35, 0.54, 20.35, 3.07, 8.27, 0.0], [9.1, 1.07, 17.24, 5.95, 4.08, 0.29], [13.36, 1.52, 14.35, 8.67, 8.12, 0.22], [19.13, 2.05, 10.66, 11.98, 6.58, 0.01], [25.94, 2.58, 7.09, 15.08, 6.49, 0.04], [32.88, 3.01, 4.6, 17.0, 4.64, 0.19], [43.38, 3.53, 2.79, 18.37, 2.55, 0.32], [55.38, 4.0, 1.84, 18.82, 1.5, 0.39], [71.88, 4.54, 1.31, 19.07, 0.64, 0.47], [88.38, 5.01, 1.1, 19.41, 0.27, 0.5]], "hardest_pull_eV_per_Å": 8.36, "at_a_rise_of_Å": 0.63, "as_Si_comes_clear": {"angle_from_the_normal_deg": 35, "kinetic_energy_of_its_sideways_motion_eV": 0.52, "kinetic_energy_of_the_slab_eV": 2.48, "largest_move_of_an_atom_of_the_slab_Å": 2.1}}, "least_energy_of_a_particle_that_could_give_the_kick": {"about": "By the kinematics of one elastic head-on collision, from the r²SCAN threshold. They hold only for one direct hit from behind the atom, as by an electron that has crossed a thin foil, and aren't thresholds for a plasma's ions.", "an_ion_eV": {"He": 52.3, "Ne": 23.4, "Ar": 23.5, "Kr": 30.3, "Xe": 39.3}, "an_electron_keV": 237.0}, "tests_of_the_method": {"The frozen removal energy in r²SCAN on a shifted 2×2 mesh": {"eV": 19.47, "difference_eV": 0.0, "difference_%": 0.0}}, "structure": {"about": "In Å, with atoms counted from 0.", "cell": [[12.048, 0.0, 0.0], [-0.184, 12.041, 0.0], [0.0, 0.0, 24.0]], "symbols": ["O", "Si", "Si", "Si", "O", "Si", "O", "O", "O", "O", "O", "O", "O", "O", "O", "O", "Si", "Si", "Si", "Si", "Si", "Si", "O", "Si", "O", "O", "O", "O", "O", "O", "O", "O", "O", "Si", "O", "O", "Si", "O", "O", "O", "Si", "O", "Si", "O", "Si", "Si", "Si", "Si", "O", "O", "O", "Si", "O", "O", "O", "O", "Si", "O", "O", "O", "O", "Si", "O", "O", "O", "O", "Si", "O", "Si", "O", "Si", "Si", "O", "Si", "Si", "O", "O", "O", "Si", "O", "H", "H", "O", "O", "H", "H", "H", "H", "O", "O", "O", "H", "O", "O", "H"], "positions": [[8.161, 3.645, 3.092], [6.606, 3.958, 3.436], [6.571, 8.685, 3.449], [0.771, 0.764, 3.654], [7.192, 10.182, 3.744], [9.444, 3.98, 4.027], [5.076, 8.57, 4.086], [7.549, 7.546, 4.092], [5.941, 2.668, 4.148], [2.237, 0.405, 4.21], [6.488, 5.182, 4.481], [9.145, 0.083, 4.704], [11.695, 0.874, 4.784], [9.067, 5.368, 4.81], [3.884, 10.753, 4.875], [9.703, 2.679, 4.951], [7.654, 6.183, 4.968], [7.948, 10.878, 5.0], [10.2, 1.178, 5.301], [4.285, 9.267, 5.312], [2.981, 4.301, 5.353], [3.326, 0.06, 5.346], [8.806, 9.659, 5.647], [5.341, 2.506, 5.635], [4.478, 1.148, 5.645], [3.06, 5.893, 5.522], [2.968, 8.441, 5.835], [4.342, 3.707, 6.0], [1.757, 3.649, 6.219], [6.863, 11.426, 6.101], [7.392, 6.408, 6.554], [5.329, 9.28, 6.562], [2.308, 11.819, 6.685], [2.854, 7.044, 6.61], [6.588, 2.622, 6.659], [10.45, 1.071, 6.872], [9.116, 9.522, 7.279], [4.089, 7.128, 7.671], [10.532, 10.149, 7.746], [11.816, 3.142, 7.883], [1.375, 3.319, 7.774], [9.009, 7.994, 7.792], [7.067, 11.617, 7.687], [9.166, 3.236, 7.557], [5.045, 8.425, 7.962], [7.733, 7.007, 8.02], [10.457, 2.289, 7.931], [7.727, 2.515, 7.776], [1.404, 6.793, 7.298], [8.104, 0.935, 7.893], [7.963, 10.34, 8.087], [2.034, 0.289, 8.167], [2.101, 1.929, 8.23], [0.317, 11.904, 8.504], [6.448, 7.872, 8.533], [1.773, 4.62, 8.701], [11.339, 10.755, 9.027], [5.798, 11.903, 8.666], [4.309, 9.39, 9.022], [8.058, 5.908, 9.166], [2.822, 11.631, 9.267], [1.202, 6.161, 8.787], [7.209, 2.984, 9.207], [0.224, 9.561, 9.601], [10.215, 1.587, 9.348], [10.255, 11.327, 10.155], [3.605, 10.432, 10.044], [11.74, 6.1, 9.388], [6.26, 0.069, 10.301], [9.785, 6.133, 11.136], [9.326, 0.519, 10.241], [8.237, 5.697, 10.788], [2.472, 9.554, 10.896], [7.519, 2.656, 10.77], [1.196, 8.574, 10.453], [4.85, 11.165, 10.889], [6.248, 1.572, 10.998], [8.811, 1.755, 11.247], [11.397, 6.34, 10.986], [0.082, 7.775, 11.399], [5.891, 4.253, 2.189], [6.495, 8.504, 2.0], [0.771, 2.226, 2.933], [0.269, 11.59, 2.618], [10.634, 4.226, 3.212], [2.94, 4.14, 3.884], [1.397, 2.37, 2.221], [11.44, 11.547, 2.236], [1.932, 7.304, 9.713], [7.694, 11.702, 10.358], [7.216, 6.64, 11.615], [7.21, 7.588, 11.452], [7.819, 4.178, 11.303], [0.095, 5.248, 11.926], [11.74, 4.381, 12.035]], "held_atoms": [0, 1, 2, 3, 4, 5, 6, 7, 8, 9, 10, 11, 12, 13, 14, 15, 16, 17, 18, 19, 21, 22, 26, 29, 31, 32, 80, 81, 82, 83, 84, 85, 86, 87], "kicked_atoms": [73], "direction_of_the_kick": [0, 0, 1], "moves_of_over_0.2_Å_by_the_end_of_the_trial_at_23.43_eV": {"O 35": [-0.13, 0.18, 0.08], "O 39": [-0.12, -0.13, 0.35], "O 43": [-0.19, 0.1, 0.34], "Si 46": [-0.23, 0.0, 0.35], "Si 47": [-0.18, 0.09, 0.14], "O 57": [0.09, -0.15, 0.14], "O 62": [-0.42, 0.18, 0.07], "O 64": [-0.31, 0.25, 0.54], "O 65": [0.18, 0.15, 0.07], "Si 68": [-0.02, -0.18, 0.11], "O 69": [0.11, 0.39, 0.09], "Si 70": [0.17, -0.04, 0.6], "Si 71": [0.12, 0.38, 0.15], "Si 73": [1.19, -0.37, 5.29], "O 75": [0.0, -0.3, -0.01], "O 76": [-0.58, -0.51, 0.46], "O 77": [1.08, -1.38, 1.15], "O 89": [0.01, 0.45, 0.21], "O 90": [-0.08, 0.27, 0.05], "H 91": [-0.98, -0.78, -0.09], "O 92": [0.69, 0.56, 0.52]}}, "run_times": ["r²SCAN relaxation in VASP (95 atoms): 670 s on 16 vCPUs (AMD EPYC).", "single point in VASP (r²SCAN), 6 runs (94 to 95 atoms): 152 to 2,269 s each on 16 vCPUs (AMD EPYC, Intel Xeon).", "single points of a free atom or molecule in VASP, in several spin states (r²SCAN) (1 atoms): 33 s on 16 vCPUs (AMD EPYC).", "a leg of a r²SCAN trajectory in VASP, 18 runs (95 atoms): 697 to 8,051 s each on 16 vCPUs (AMD EPYC, Intel Xeon).", "single points in VASP (r²SCAN, r²SCAN+rVV10, PBEsol, RPBE), 2 runs (94 to 95 atoms): 198 to 900 s each on 16 vCPUs (AMD EPYC).", "single points of a free atom or molecule in VASP, in several spin states (r²SCAN, r²SCAN+rVV10, PBEsol, RPBE) (1 atoms): 51 s on 16 vCPUs (AMD EPYC).", "r²SCAN single point in VASP, with Bader's charges by critic2 (95 atoms): 129 s on 16 vCPUs (AMD EPYC).", "single points in VASP (r²SCAN, HSE06), 2 runs (94 to 95 atoms): 364 to 1,864 s each on 16 vCPUs (AMD EPYC, Intel Xeon).", "single points of a free atom or molecule in VASP, in several spin states (r²SCAN, HSE06) (1 atoms): 46 s on 16 vCPUs (AMD EPYC)."]}